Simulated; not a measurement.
{"series": "Responses to fields and strains: GaN with 8 Zn on cation sites and 8 X on cation sites, in a cell of 48 formula units, stress-free", "what_changes": "the element X", "about": "These values are gathered from the members' own records, and the series may have further members that aren't given here. A pair of members is compared in the methods that have both. The methods disagree on it if two put it in opposite orders, each by more than any stated margin, and it's otherwise too close to tell if one is within that margin. Signs are counted likewise. A percentage is null where the mean size is within the margin. Agreement between methods doesn't show that they're right.", "quantities": [{"quantity": "the wurtzite phase's static permittivity along c", "methods_and_checks": ["DFT, for one domain at 0 K, from structures that the learned potential PET-MAD proposed. Each functional has its own relaxations. Against measurements, the static permittivity of stress-free cells in r²SCAN+rVV10 had errors of +0 to +1% (2 values) in GaN."], "members": [{"member": "Ti", "r²SCAN+rVV10": 13.14, "r²SCAN": 13.27, "PBEsol": 14.15, "LDA": 13.66, "HSE06": 12.81}, {"member": "Zr", "r²SCAN+rVV10": 14.94, "r²SCAN": 14.95, "PBEsol": 16.06, "LDA": 15.77, "HSE06": 14.62}, {"member": "Hf", "r²SCAN+rVV10": 13.39, "r²SCAN": 13.39, "PBEsol": 14.26, "LDA": 13.89, "HSE06": 13.27}, {"member": "Si", "r²SCAN+rVV10": 10.88, "r²SCAN": 10.99, "PBEsol": 11.59, "LDA": 11.1, "HSE06": 10.64}, {"member": "Ge", "r²SCAN+rVV10": 11.1, "r²SCAN": 11.21, "PBEsol": 11.94, "LDA": 11.37, "HSE06": 10.73}, {"member": "Sn", "note": "Its own record lists a doubt. In PBEsol and LDA the wurtzite phase's gap is under 0.6 eV, where a functional's error in the gap can weigh heavily on the responses.", "r²SCAN+rVV10": 12.15, "r²SCAN": 12.25, "PBEsol": 13.44, "LDA": 12.69, "HSE06": 11.49}], "agreement": {"margin": 0.05, "all methods": {"on_each_member's_sign": {"agree": 6, "disagree": 0}, "on_each_pair's_order": {"agree": 15, "disagree": 0}}, "r²SCAN against r²SCAN+rVV10": {"on_each_member's_sign": {"agree": 6, "disagree": 0}, "on_each_pair's_order": {"agree": 15, "disagree": 0}, "mean_difference": 0.0767, "mean_absolute_difference_as_percent_of_the_mean_size": 0.6, "mean_absolute_difference_in_changes_between_members_as_percent_of_their_mean_size": 3.4}, "PBEsol against r²SCAN+rVV10": {"on_each_member's_sign": {"agree": 6, "disagree": 0}, "on_each_pair's_order": {"agree": 15, "disagree": 0}, "mean_difference": 0.973, "mean_absolute_difference_as_percent_of_the_mean_size": 7.7, "mean_absolute_difference_in_changes_between_members_as_percent_of_their_mean_size": 13.8}, "LDA against r²SCAN+rVV10": {"on_each_member's_sign": {"agree": 6, "disagree": 0}, "on_each_pair's_order": {"agree": 15, "disagree": 0}, "mean_difference": 0.48, "mean_absolute_difference_as_percent_of_the_mean_size": 3.8, "mean_absolute_difference_in_changes_between_members_as_percent_of_their_mean_size": 13.8}, "HSE06 against r²SCAN+rVV10": {"on_each_member's_sign": {"agree": 6, "disagree": 0}, "on_each_pair's_order": {"agree": 15, "disagree": 0}, "mean_difference": -0.34, "mean_absolute_difference_as_percent_of_the_mean_size": 2.7, "mean_absolute_difference_in_changes_between_members_as_percent_of_their_mean_size": 11.0}}}, {"quantity": "the wurtzite phase's e33, in C/m²", "methods_and_checks": ["DFT, for one domain at 0 K, from structures that the learned potential PET-MAD proposed. Each functional has its own relaxations. This quantity wasn't checked against measurements in GaN."], "members": [{"member": "Ti", "r²SCAN+rVV10": 0.97, "r²SCAN": 0.89, "PBEsol": 0.96, "LDA": 1.05, "HSE06": 0.88}, {"member": "Zr", "r²SCAN+rVV10": 1.78, "r²SCAN": 1.66, "PBEsol": 1.82, "LDA": 1.95, "HSE06": 1.69}, {"member": "Hf", "r²SCAN+rVV10": 1.61, "r²SCAN": 1.47, "PBEsol": 1.58, "LDA": 1.73, "HSE06": 1.54}, {"member": "Si", "r²SCAN+rVV10": 0.74, "r²SCAN": 0.67, "PBEsol": 0.72, "LDA": 0.79, "HSE06": 0.7}, {"member": "Ge", "r²SCAN+rVV10": 0.72, "r²SCAN": 0.64, "PBEsol": 0.68, "LDA": 0.75, "HSE06": 0.68}, {"member": "Sn", "note": "Its own record lists a doubt. In PBEsol and LDA the wurtzite phase's gap is under 0.6 eV, where a functional's error in the gap can weigh heavily on the responses.", "r²SCAN+rVV10": 0.95, "r²SCAN": 0.87, "PBEsol": 0.9, "LDA": 0.97, "HSE06": 0.89}], "agreement": {"margin": 0.015, "all methods": {"on_each_member's_sign": {"agree": 6, "disagree": 0}, "on_each_pair's_order": {"agree": 14, "disagree": 0, "too_close_to_tell": 1}}, "r²SCAN against r²SCAN+rVV10": {"on_each_member's_sign": {"agree": 6, "disagree": 0}, "on_each_pair's_order": {"agree": 15, "disagree": 0}, "mean_difference": -0.095, "mean_absolute_difference_as_percent_of_the_mean_size": 8.4, "mean_absolute_difference_in_changes_between_members_as_percent_of_their_mean_size": 5.9}, "PBEsol against r²SCAN+rVV10": {"on_each_member's_sign": {"agree": 6, "disagree": 0}, "on_each_pair's_order": {"agree": 15, "disagree": 0}, "mean_difference": -0.0183, "mean_absolute_difference_as_percent_of_the_mean_size": 2.8, "mean_absolute_difference_in_changes_between_members_as_percent_of_their_mean_size": 6.9}, "LDA against r²SCAN+rVV10": {"on_each_member's_sign": {"agree": 6, "disagree": 0}, "on_each_pair's_order": {"agree": 15, "disagree": 0}, "mean_difference": 0.0783, "mean_absolute_difference_as_percent_of_the_mean_size": 6.9, "mean_absolute_difference_in_changes_between_members_as_percent_of_their_mean_size": 13.2}, "HSE06 against r²SCAN+rVV10": {"on_each_member's_sign": {"agree": 6, "disagree": 0}, "on_each_pair's_order": {"agree": 14, "disagree": 0, "too_close_to_tell": 1}, "mean_difference": -0.065, "mean_absolute_difference_as_percent_of_the_mean_size": 5.8, "mean_absolute_difference_in_changes_between_members_as_percent_of_their_mean_size": 5.2}}}, {"quantity": "the wurtzite phase's d33 with its plane clamped, in pm/V", "methods_and_checks": ["DFT, for one domain at 0 K, from structures that the learned potential PET-MAD proposed. Each functional has its own relaxations. This quantity wasn't checked against measurements in GaN."], "members": [{"member": "Ti", "r²SCAN+rVV10": 3.03, "r²SCAN": 2.8, "PBEsol": 3.17, "LDA": 3.23, "HSE06": 2.77}, {"member": "Zr", "r²SCAN+rVV10": 6.62, "r²SCAN": 6.23, "PBEsol": 7.24, "LDA": 7.26, "HSE06": 6.38}, {"member": "Hf", "r²SCAN+rVV10": 5.88, "r²SCAN": 5.35, "PBEsol": 6.09, "LDA": 6.33, "HSE06": 5.69}, {"member": "Si", "r²SCAN+rVV10": 1.88, "r²SCAN": 1.72, "PBEsol": 1.93, "LDA": 1.96, "HSE06": 1.8}, {"member": "Ge", "r²SCAN+rVV10": 1.88, "r²SCAN": 1.71, "PBEsol": 1.88, "LDA": 1.93, "HSE06": 1.8}, {"member": "Sn", "note": "Its own record lists a doubt. In PBEsol and LDA the wurtzite phase's gap is under 0.6 eV, where a functional's error in the gap can weigh heavily on the responses.", "r²SCAN+rVV10": 2.77, "r²SCAN": 2.57, "PBEsol": 2.76, "LDA": 2.79, "HSE06": 2.61}], "agreement": {"margin": 0.05, "all methods": {"on_each_member's_sign": {"agree": 6, "disagree": 0}, "on_each_pair's_order": {"agree": 14, "disagree": 0, "too_close_to_tell": 1}}, "r²SCAN against r²SCAN+rVV10": {"on_each_member's_sign": {"agree": 6, "disagree": 0}, "on_each_pair's_order": {"agree": 14, "disagree": 0, "too_close_to_tell": 1}, "mean_difference": -0.28, "mean_absolute_difference_as_percent_of_the_mean_size": 7.6, "mean_absolute_difference_in_changes_between_members_as_percent_of_their_mean_size": 7.1}, "PBEsol against r²SCAN+rVV10": {"on_each_member's_sign": {"agree": 6, "disagree": 0}, "on_each_pair's_order": {"agree": 14, "disagree": 0, "too_close_to_tell": 1}, "mean_difference": 0.168, "mean_absolute_difference_as_percent_of_the_mean_size": 4.7, "mean_absolute_difference_in_changes_between_members_as_percent_of_their_mean_size": 10.8}, "LDA against r²SCAN+rVV10": {"on_each_member's_sign": {"agree": 6, "disagree": 0}, "on_each_pair's_order": {"agree": 14, "disagree": 0, "too_close_to_tell": 1}, "mean_difference": 0.24, "mean_absolute_difference_as_percent_of_the_mean_size": 6.5, "mean_absolute_difference_in_changes_between_members_as_percent_of_their_mean_size": 12.3}, "HSE06 against r²SCAN+rVV10": {"on_each_member's_sign": {"agree": 6, "disagree": 0}, "on_each_pair's_order": {"agree": 14, "disagree": 0, "too_close_to_tell": 1}, "mean_difference": -0.168, "mean_absolute_difference_as_percent_of_the_mean_size": 4.6, "mean_absolute_difference_in_changes_between_members_as_percent_of_their_mean_size": 3.9}}}, {"quantity": "the wurtzite phase's thickness coupling kt², in %", "methods_and_checks": ["DFT, for one domain at 0 K, from structures that the learned potential PET-MAD proposed. Each functional has its own relaxations. This quantity wasn't checked against measurements in GaN."], "members": [{"member": "Ti", "r²SCAN+rVV10": 2.5, "r²SCAN": 2.1, "PBEsol": 2.4, "LDA": 2.7, "HSE06": 2.1}, {"member": "Zr", "r²SCAN+rVV10": 8.2, "r²SCAN": 7.2, "PBEsol": 8.5, "LDA": 9.2, "HSE06": 7.7}, {"member": "Hf", "r²SCAN+rVV10": 7.4, "r²SCAN": 6.2, "PBEsol": 7.1, "LDA": 8.2, "HSE06": 6.9}, {"member": "Si", "r²SCAN+rVV10": 1.4, "r²SCAN": 1.2, "PBEsol": 1.3, "LDA": 1.6, "HSE06": 1.3}, {"member": "Ge", "r²SCAN+rVV10": 1.3, "r²SCAN": 1.1, "PBEsol": 1.2, "LDA": 1.4, "HSE06": 1.3}, {"member": "Sn", "note": "Its own record lists a doubt. In PBEsol and LDA the wurtzite phase's gap is under 0.6 eV, where a functional's error in the gap can weigh heavily on the responses.", "r²SCAN+rVV10": 2.4, "r²SCAN": 2.0, "PBEsol": 2.0, "LDA": 2.4, "HSE06": 2.2}], "agreement": {"margin": 0.15, "all methods": {"on_each_member's_sign": {"agree": 6, "disagree": 0}, "on_each_pair's_order": {"agree": 13, "disagree": 0, "too_close_to_tell": 2}}, "r²SCAN against r²SCAN+rVV10": {"on_each_member's_sign": {"agree": 6, "disagree": 0}, "on_each_pair's_order": {"agree": 13, "disagree": 0, "too_close_to_tell": 2}, "mean_difference": -0.567, "mean_absolute_difference_as_percent_of_the_mean_size": 14.7, "mean_absolute_difference_in_changes_between_members_as_percent_of_their_mean_size": 14.1}, "PBEsol against r²SCAN+rVV10": {"on_each_member's_sign": {"agree": 6, "disagree": 0}, "on_each_pair's_order": {"agree": 13, "disagree": 0, "too_close_to_tell": 2}, "mean_difference": -0.117, "mean_absolute_difference_as_percent_of_the_mean_size": 5.6, "mean_absolute_difference_in_changes_between_members_as_percent_of_their_mean_size": 7.8}, "LDA against r²SCAN+rVV10": {"on_each_member's_sign": {"agree": 6, "disagree": 0}, "on_each_pair's_order": {"agree": 13, "disagree": 0, "too_close_to_tell": 2}, "mean_difference": 0.383, "mean_absolute_difference_as_percent_of_the_mean_size": 9.9, "mean_absolute_difference_in_changes_between_members_as_percent_of_their_mean_size": 13.5}, "HSE06 against r²SCAN+rVV10": {"on_each_member's_sign": {"agree": 6, "disagree": 0}, "on_each_pair's_order": {"agree": 13, "disagree": 0, "too_close_to_tell": 2}, "mean_difference": -0.283, "mean_absolute_difference_as_percent_of_the_mean_size": 7.3, "mean_absolute_difference_in_changes_between_members_as_percent_of_their_mean_size": 7.4}}}, {"quantity": "the wurtzite phase's C33, in GPa", "methods_and_checks": ["DFT, for one domain at 0 K, from structures that the learned potential PET-MAD proposed. Each functional has its own relaxations. Against measurements, the stiffness of stress-free cells in r²SCAN+rVV10 had errors of −2 to +5% (5 values) in GaN."], "members": [{"member": "Ti", "r²SCAN+rVV10": 320.0, "r²SCAN": 318.0, "PBEsol": 304.0, "LDA": 324.0, "HSE06": 319.0}, {"member": "Zr", "r²SCAN+rVV10": 269.0, "r²SCAN": 267.0, "PBEsol": 251.0, "LDA": 269.0, "HSE06": 264.0}, {"member": "Hf", "r²SCAN+rVV10": 274.0, "r²SCAN": 274.0, "PBEsol": 259.0, "LDA": 274.0, "HSE06": 270.0}, {"member": "Si", "r²SCAN+rVV10": 395.0, "r²SCAN": 389.0, "PBEsol": 374.0, "LDA": 402.0, "HSE06": 389.0}, {"member": "Ge", "r²SCAN+rVV10": 381.0, "r²SCAN": 376.0, "PBEsol": 361.0, "LDA": 388.0, "HSE06": 377.0}, {"member": "Sn", "note": "Its own record lists a doubt. In PBEsol and LDA the wurtzite phase's gap is under 0.6 eV, where a functional's error in the gap can weigh heavily on the responses.", "r²SCAN+rVV10": 342.0, "r²SCAN": 338.0, "PBEsol": 325.0, "LDA": 349.0, "HSE06": 340.0}], "agreement": {"margin": 1.5, "all methods": {"on_each_member's_sign": {"agree": 6, "disagree": 0}, "on_each_pair's_order": {"agree": 15, "disagree": 0}}, "r²SCAN against r²SCAN+rVV10": {"on_each_member's_sign": {"agree": 6, "disagree": 0}, "on_each_pair's_order": {"agree": 15, "disagree": 0}, "mean_difference": -3.17, "mean_absolute_difference_as_percent_of_the_mean_size": 1.0, "mean_absolute_difference_in_changes_between_members_as_percent_of_their_mean_size": 4.2}, "PBEsol against r²SCAN+rVV10": {"on_each_member's_sign": {"agree": 6, "disagree": 0}, "on_each_pair's_order": {"agree": 15, "disagree": 0}, "mean_difference": -17.8, "mean_absolute_difference_as_percent_of_the_mean_size": 5.4, "mean_absolute_difference_in_changes_between_members_as_percent_of_their_mean_size": 4.4}, "LDA against r²SCAN+rVV10": {"on_each_member's_sign": {"agree": 6, "disagree": 0}, "on_each_pair's_order": {"agree": 15, "disagree": 0}, "mean_difference": 4.17, "mean_absolute_difference_as_percent_of_the_mean_size": 1.3, "mean_absolute_difference_in_changes_between_members_as_percent_of_their_mean_size": 6.1}, "HSE06 against r²SCAN+rVV10": {"on_each_member's_sign": {"agree": 6, "disagree": 0}, "on_each_pair's_order": {"agree": 15, "disagree": 0}, "mean_difference": -3.67, "mean_absolute_difference_as_percent_of_the_mean_size": 1.1, "mean_absolute_difference_in_changes_between_members_as_percent_of_their_mean_size": 3.5}}}]}